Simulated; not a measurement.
{"formula": "KNiPS4", "space_group": "P4_2/mnm", "property": "lattice thermal conductivity", "of": {"temperature_K": 300}, "method": {"name": "the phonons' Boltzmann equation with three-phonon, four-phonon and isotope scattering, and wave-like tunnelling between branches, on forces from r²SCAN+rVV10", "program": "The DFT code, phono3py 4.13 and FourPhonon 1.3, with our own scripts for the force constants", "known_error": "In our test of r²SCAN near 300 K on 7 crystals with such strongly damped phonons, it was typically a factor of 1.4 from the measured value, and mostly too low."}, "notes": ["The crystal is taken as perfectly ordered, and any mixing of its elements on one kind of site, as in a solid solution, would usually lower the conductivity, and greatly if their masses differ widely.", "The conductivity is a mean over directions, for the perfect lattice as it is at 0 K, whether or not that survives to this temperature.", "The force constants were fitted to the forces in 50 randomly displaced supercells, with Born charges found by perturbation theory with r²SCAN.", "The strongest bonds set the cubic forces' share, which says little of a loosely held atom.", "The carriers' medians are weighted by the heat that each mode carries, and that of the free path needn't be the product of the other two. These medians follow whichever modes still carry the heat, so more scattering can raise them.", "The carriers' speed along a direction is only its part that way, and the figures that name no direction are of the mean.", "Branches are counted from the lowest at each wavevector.", "The phonons' mesh has 245 wavevectors, and a listed mode's share of the heat is that of all its equivalent wavevectors together. The modes nearest Γ also stand for the longer waves that the mesh misses, so their shares, and those of the lowest frequencies, depend on the mesh. The four-phonon rates are sampled at random, so the lifetime and share of a mode that is scattered mostly that way can be far off.", "Tunnelling between branches is in the conductivity, and is left out of the shares of the heat and of the medians.", "An element's sites are numbered in the order in which the structure lists them.", "Wavevectors q are in the reciprocal axes of the conventional cell.", "The remaining notes are on the crystal's structure and ground state.", "The gap in r²SCAN+rVV10 is typically 20 to 30% too narrow, by our tests."], "caution": "Some of these results are doubtful; see the notes after them.", "values": {"conductivity_W_per_m_K": 1.3, "conductivity_by_axis_W_per_m_K": {"a": 1.7, "b": 1.7, "c": 0.46}, "isotopically_pure_conductivity_W_per_m_K": 1.3, "conductivity_in_100_nm_grains_W_per_m_K": 1.2, "conductivity_by_axis_within_one_100_nm_grain_W_per_m_K": {"a": 1.6, "b": 1.6, "c": 0.38}, "frequency_below_which_heat_is_carried_in_100_nm_grains_cm-1": {"50%": 67, "90%": 233}, "percent_of_heat_by_the_lowest_three_branches_in_100_nm_grains": 22, "lattice_thermal_diffusivity_mm2_per_s": 0.91, "isochoric_heat_capacity_MJ_per_m3_K": 1.39, "heat_carriers": {"median_free_path_nm": 5.5, "median_speed_km_per_s": 2.6, "median_lifetime_ps": 1.7, "percent_of_heat_capacity_that_carries_half_the_heat": 3.2}, "heat_carriers_along_the_best_direction": {"median_speed_km_per_s": 2.2, "median_lifetime_ps": 1.6, "percent_of_heat_capacity_that_carries_half_the_heat": 2.2}, "heat_carriers_along_the_worst_direction": {"median_speed_km_per_s": 1.3, "median_lifetime_ps": 9.9, "percent_of_heat_capacity_that_carries_half_the_heat": 0.23}, "frequency_below_which_heat_is_carried_cm-1": {"50%": 67, "90%": 233}, "percent_of_heat_by_frequency_cm-1": {"0 to 25": 18, "25 to 50": 20, "50 to 75": 17, "75 to 100": 8, "100 to 125": 5, "125 to 150": 9, "150 to 175": 6, "175 to 200": 0, "200 to 225": 5, "225 to 250": 8, "over 250": 5}, "percent_of_heat_by_branch": {"1": 8, "2": 7, "3": 11, "4": 6, "5": 3, "6": 2, "7 to 84": 64}, "modes_that_carry_the_most_heat": [{"branch": 3, "at": "q = (0, 0, 1/5)", "equivalent_wavevectors": 2, "frequency_cm-1": 20, "speed_km_per_s": 3.0, "lifetime_ps": 27, "percent_of_heat": 2.5}, {"branch": 3, "at": "q = (2/7, 1/7, 2/5)", "equivalent_wavevectors": 16, "frequency_cm-1": 37, "speed_km_per_s": 3.6, "lifetime_ps": 4.0, "percent_of_heat": 2.2}, {"branch": 10, "at": "q = (3/7, 2/7, 1/5)", "equivalent_wavevectors": 16, "frequency_cm-1": 68, "speed_km_per_s": 5.4, "lifetime_ps": 1.6, "percent_of_heat": 2.0}, {"branch": 9, "at": "q = (3/7, 1/7, 1/5)", "equivalent_wavevectors": 16, "frequency_cm-1": 67, "speed_km_per_s": 5.2, "lifetime_ps": 1.4, "percent_of_heat": 1.8}, {"branch": 9, "at": "q = (3/7, 1/7, 2/5)", "equivalent_wavevectors": 16, "frequency_cm-1": 67, "speed_km_per_s": 4.9, "lifetime_ps": 1.5, "percent_of_heat": 1.6}, {"branch": 3, "at": "q = (1/7, 0, 1/5)", "equivalent_wavevectors": 8, "frequency_cm-1": 25, "speed_km_per_s": 2.2, "lifetime_ps": 10, "percent_of_heat": 1.6}, {"branch": 10, "at": "q = (3/7, 2/7, 2/5)", "equivalent_wavevectors": 16, "frequency_cm-1": 67, "speed_km_per_s": 4.5, "lifetime_ps": 1.7, "percent_of_heat": 1.6}, {"branch": 3, "at": "q = (1/7, 0, 0)", "equivalent_wavevectors": 4, "frequency_cm-1": 21, "speed_km_per_s": 2.6, "lifetime_ps": 12, "percent_of_heat": 1.5}], "heat_capacity_weighted_anharmonic_linewidth_percent_of_frequency": 4.7, "cubic_forces_at_classical_thermal_displacements_percent_of_harmonic": 17, "four_phonon_percent_of_heat_carrying_phonons_scattering": 18, "tunnelling_percent_of_conductivity": 26}, "structure": {"cell": {"a": 8.243, "c": 10.558}, "sites": [["K", "4d", 0, 0.5, 0.25], ["Ni", "2a", 0, 0, 0], ["Ni", "2b", 0, 0, 0.5], ["P", "4f", 0.2495, 0.2495, 0], ["S", "8i", 0.2337, 0.4969, 0], ["S", "8j", 0.1354, 0.1354, 0.1463]], "relaxed_in": "r²SCAN+rVV10", "starting_structure": "a calculated one from the Materials Project"}, "ground_state": {"method": "r²SCAN+rVV10", "program": "dft", "energy_above_hull_meV_per_atom": 19, "magnetic_order": "none"}, "notes_on_the_results": {"notes": ["The conductivity would be 21% higher without four-phonon scattering, and 1% lower in the relaxation-time approximation.", "Our own correction for the longest sound waves, which phono3py's mesh samples poorly, gives 4% of the conductivity.", "The grains' walls are taken to scatter every phonon. The conductivity in grains includes 0.32 W/(m K) of tunnelling, which was calculated again with the walls' scattering added to the modes' widths. The values by axis within one grain include tunnelling.", "Tunnelling isn't calculated again for the mean values without four-phonon scattering and with one isotope of each element, but is held at 0.32 W/(m K).", "By the fitted force constants, the lowest optical mode at Γ is 35 cm⁻¹, moving the atoms mostly perpendicular to c, with 56% of its kinetic energy on S (29% on S1 and 27% on S2), 27% on Ni (14% on Ni2 and 13% on Ni1) and 15% on P; and the lowest mode of the waves that double the cell, at Z, is 18 cm⁻¹, moving the atoms mostly perpendicular to c, with 47% of its kinetic energy on S (24% on S1 and 23% on S2), 21% on K, 20% on Ni (11% on Ni1) and 11% on P. Under 40 cm⁻¹ the fit can be off by tens of cm⁻¹, and can hide a weak instability. A mode can be low because its atoms are heavy, so these shares needn't show which atom is held most loosely.", "At 300 K its phonons are strongly damped. Heat then also shifts their frequencies, which is left out, and can change the value by a third or more.", "A separate calculation of its harmonic spectrum, by frozen waves, found no imaginary mode at its own wavevectors."]}, "run_times": {"this_property": ["Drawing of randomly displaced supercells: 2 s on 4 vCPUs (Intel Xeon).", "r²SCAN+rVV10 single point, 54 runs: from 12 s (84 atoms, 4 k-points) to 1.8 min (140 atoms, 2×2×2 k-mesh) on 16 vCPUs (AMD EPYC), summing to 25 min.", "r²SCAN DFPT permittivity and Born charges with their ground state (28 atoms, 36 k-points, further k-points of its own for the field's response): 36 s on 16 vCPUs (AMD EPYC).", "phono3py and FourPhonon, phonon Boltzmann transport with three-phonon scattering and randomly sampled four-phonon processes, after a fit of force constants to given forces (28 atoms, 245 three-phonon q-points): 3.2 min on 16 vCPUs (Intel Xeon).", "Together these used 7.8 vCPU-hours."]}}